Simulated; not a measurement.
{"material": "amorphous SiO₂/largely crystalline HfO₂ with an oxide layer of 50% Tc and 50% Y, at 3.6×10¹⁴ cations/cm²", "family": "thinner and thicker dipole layers between amorphous silica and largely crystalline hafnia", "design": {"dopant": "Tc", "codopant": "Y", "share": 50, "cations": 4}, "added_cations_1e14_per_cm2": {"Tc": 1.81, "Y": 1.81}, "method": "Learned potentials made this structure. NEP89 quenched the two films, and PET-MAD relaxed them, and then, with every mass set to 25 u, melted the middle of the stack at 5000 K, held it at 3200 K for 4.5 ps, cooled it to 1400 K in 9 ps and then to 100 K, and relaxed it. r²SCAN at 500 eV (PAW, Γ point, dipole correction) then relaxed it for up to 12 steps, towards 0.12 eV/Å. Atoms tagged 0 stayed where the potentials put them, and those tagged 2 moved as one body. The undoped stacks' and crystalline oxides' values were calculated beforehand in the DFT code, with the same PAW files. A threshold shift is the vacuum step of a blank, which is the same stack with a layer of HfO₂, less this stack's. In trials with Tc alone, at eight cations a cell, no chain of bonds joined the silica to the hafnia in 8 of 11 cells. The shift of such a cell is that of two separate faces with the oxide between them, and not of a bonded gate stack. The blank's layer has as many cations as this one. What HSE06 adds to the blank is taken from a blank with eight. No cell was tested for whether bonds still join the silica to the hafnia.", "check_against_measurements": "At this dose the method failed its check. With La, Al and Y, mean shifts from the blank were 0.165 V off, where predicting no shift gives 0.166, though the three came out in the measured order. From the stack with no layer, which wasn't the check's zero, they were 0.05 V off. The measured values were interpolated or scaled from other doses, and the other elements and quantities are unchecked at this one. No measured shift was compared for Tc. Measured with Y alone, in other stacks: −0.14 V for 0.1 nm of its oxide, and −0.22 V for 0.7 nm (Zheng et al., IEEE Transactions on Electron Devices, 2022).", "limits": "There is no silicon channel, gate metal or fixed charge, and the layer was put at the interface by hand. The potentials have no explicit long-range electrostatics. PET-MAD's energies favour large dipoles more than r²SCAN's do, so it probably exaggerates differences between layers. The slab's free faces can set its gap. The melt's height is fixed by an assumed volume for each oxide, which the added thickness mostly repeats.", "note": "This is one small glass. Its step scatters from glass to glass by 0.6 to 1.2 V, depending on the layer, so only the mean of many is a prediction. A state's shares are as the DFT code divides it among the atoms, and another division would give other shares.", "zero_of_the_shifts": "The blank only adds HfO₂ to HfO₂, which should shift nothing, yet its vacuum step lies 0.21 ± 0.05 V from that of the stack with no layer, for an unknown cause. So the zero of these shifts is unsure by about that much, and those from the blank were mostly more negative than the measured ones.", "threshold_shift_of_all_cells_V": {"mean": -0.266, "standard_error": 0.083, "cells": 114, "mean_from_the_stack_with_no_layer": -0.044}, "r2SCAN": {"vacuum_step_hafnia_less_silica_eV": -1.924, "slab_gap_eV": 0.216, "highest_filled_state_shares": {"O": 0.95, "Si": 0.03, "Hf": 0.0, "Tc": 0.0, "Y": 0.01}, "lowest_empty_state_shares": {"O": 0.46, "Si": 0.01, "Hf": 0.03, "Tc": 0.5, "Y": 0.0}, "threshold_shift_V": 0.382, "largest_force_left_eV_per_angstrom": 0.116, "dopants": {"Tc": {"effective_coordination_number": 4.18, "oxygen_bond_angstrom": 1.755, "share_of_its_oxygens_on_Si": 0.22, "share_of_its_oxygens_on_Hf": 0.44}, "Y": {"effective_coordination_number": 4.15, "oxygen_bond_angstrom": 2.219, "share_of_its_oxygens_on_Si": 0.89, "share_of_its_oxygens_on_Hf": 0.56}}, "Si_O_Si_bridges": 34, "oxygens_on_one_Si": 27, "O_O_bonds": 0}, "structure_from_the_learned_potentials": {"cell_angstrom": [10.5, 10.5, 29.0], "elements": "O Si Si Si O O O Si O O O O O O O Si O O Si Si O O Si O O Si O O Si O Si O Si O Si O O O Si O O O O O Si Si O O O Si O O O O Si O O Si O O O O O Si O Si O Si Si Si O O O O O Hf O Hf O O Hf Hf Hf Hf Hf O O O Hf O O O O Hf O Hf O O O O O O O O O O O O O Hf O Hf Hf O Hf Hf O O O O Hf Hf O O O Hf O O Hf O Hf Hf Hf O O O Hf O O O O Hf O O O O Tc O Tc O O O Y O O Y O O", "tags": "11101010011010101100010010001110100001111110111101101010100001010011101011112111111121212122222122121222122212212221111121112221112222112212212111111111111111", "positions_angstrom": [[1.311, 2.977, 11.542], [6.568, 9.181, 10.607], [3.769, 2.782, 18.919], [6.634, 8.382, 7.585], [7.061, 6.009, 16.764], [3.826, 2.789, 8.9], [5.618, 1.282, 12.558], [9.465, 2.589, 8.353], [0.504, 2.255, 7.889], [10.113, 7.351, 18.121], [3.801, 7.935, 13.388], [0.215, 10.23, 7.846], [5.184, 9.616, 11.223], [9.564, 5.928, 6.166], [4.747, 4.104, 11.14], [0.152, 10.073, 6.211], [9.237, 6.416, 10.786], [7.105, 5.106, 11.459], [8.408, 1.641, 5.916], [4.251, 2.934, 7.36], [5.741, 6.997, 7.587], [3.088, 0.57, 13.169], [5.97, 5.375, 7.508], [7.142, 5.053, 6.444], [7.083, 7.812, 11.242], [5.689, 0.572, 6.178], [8.088, 7.968, 7.042], [10.138, 7.206, 8.476], [7.02, 1.625, 11.788], [4.991, 2.71, 19.982], [6.187, 4.183, 10.467], [8.391, 1.663, 7.551], [4.13, 6.906, 14.608], [6.766, 9.087, 9.027], [2.854, 0.858, 6.224], [1.548, 0.157, 5.552], [4.211, 0.313, 5.508], [1.375, 0.956, 10.053], [9.242, 10.001, 11.65], [8.627, 8.036, 15.426], [2.239, 6.042, 12.665], [1.714, 5.196, 19.794], [1.238, 7.01, 10.311], [4.683, 4.481, 7.061], [3.114, 8.31, 17.052], [3.125, 1.209, 14.653], [6.252, 8.805, 17.442], [9.57, 2.354, 9.964], [3.076, 2.492, 6.299], [7.888, 6.468, 11.668], [9.795, 8.966, 10.535], [6.43, 4.784, 8.944], [10.132, 0.789, 11.907], [9.149, 4.119, 7.956], [9.141, 7.952, 13.843], [2.651, 0.53, 7.834], [4.634, 0.606, 15.143], [9.586, 7.378, 6.942], [9.504, 0.503, 5.518], [8.792, 3.213, 5.517], [6.974, 1.133, 5.327], [3.97, 7.176, 10.744], [6.045, 9.573, 6.672], [6.923, 4.452, 16.517], [5.433, 1.809, 7.215], [8.686, 4.574, 6.462], [7.942, 2.097, 12.987], [0.322, 1.907, 10.949], [10.218, 7.443, 10.044], [1.196, 0.878, 8.468], [6.801, 2.62, 10.528], [10.424, 8.464, 6.045], [1.999, 0.771, 15.708], [3.385, 2.805, 14.563], [3.171, 7.045, 18.04], [10.448, 5.89, 19.639], [10.169, 1.354, 21.857], [1.528, 1.271, 17.603], [5.541, 5.23, 19.716], [0.185, 5.437, 15.729], [6.662, 8.901, 19.48], [8.052, 1.359, 18.238], [10.195, 8.964, 19.454], [0.076, 7.3, 16.085], [6.669, 5.134, 23.246], [2.298, 2.205, 19.3], [4.92, 9.086, 23.61], [4.269, 7.994, 15.894], [4.92, 7.718, 22.14], [8.541, 10.105, 18.93], [3.164, 3.883, 21.66], [6.668, 6.601, 21.851], [10.172, 3.883, 21.663], [10.168, 5.132, 23.249], [3.167, 1.354, 21.855], [4.732, 9.807, 13.182], [4.916, 3.836, 23.611], [1.421, 9.082, 23.612], [6.98, 1.1, 16.544], [10.168, 6.602, 21.856], [6.132, 0.354, 18.984], [1.421, 3.835, 23.623], [1.418, 1.025, 23.672], [8.418, 1.028, 23.671], [5.039, 7.727, 20.016], [8.415, 6.28, 23.67], [6.676, 3.881, 21.663], [4.92, 1.026, 23.664], [4.035, 1.942, 17.5], [4.919, 2.467, 22.139], [6.676, 9.13, 21.657], [5.197, 0.193, 17.21], [1.418, 7.717, 22.137], [1.418, 6.279, 23.67], [8.419, 7.719, 22.138], [10.116, 3.782, 16.586], [5.561, 3.871, 15.817], [9.899, 4.553, 18.29], [6.986, 3.603, 17.974], [0.824, 10.26, 18.611], [10.169, 10.379, 23.243], [3.511, 6.001, 19.59], [3.49, 9.74, 17.68], [1.132, 7.654, 20.105], [3.17, 6.603, 21.855], [6.671, 10.382, 23.242], [10.171, 9.131, 21.656], [7.982, 2.551, 19.956], [6.586, 7.755, 15.72], [8.371, 7.855, 20.064], [1.418, 2.47, 22.146], [8.421, 2.471, 22.144], [3.168, 10.378, 23.242], [8.424, 3.837, 23.621], [5.658, 6.447, 14.498], [8.147, 3.674, 15.743], [3.168, 5.131, 23.247], [6.672, 1.353, 21.852], [0.18, 7.706, 14.083], [4.92, 6.279, 23.673], [8.422, 9.085, 23.613], [3.422, 4.02, 16.122], [3.168, 9.13, 21.655], [1.704, 8.328, 16.325], [3.198, 5.723, 15.188], [8.871, 9.318, 13.035], [2.524, 7.325, 11.601], [8.208, 5.244, 19.944], [6.927, 4.164, 19.769], [8.303, 6.714, 13.21], [2.03, 8.917, 11.942], [9.922, 1.804, 17.44], [6.513, 2.128, 14.64], [7.656, 0.027, 11.115], [3.727, 4.323, 18.258], [3.394, 2.507, 10.968], [1.596, 3.26, 16.687], [6.241, 9.188, 14.299]]}, "structure_after_r2SCAN": {"cell_angstrom": [10.5, 10.5, 29.0], "elements": "O Si Si Si O O O Si O O O O O O O Si O O Si Si O O Si O O Si O O Si O Si O Si O Si O O O Si O O O O O Si Si O O O Si O O O O Si O O Si O O O O O Si O Si O Si Si Si O O O O O Hf O Hf O O Hf Hf Hf Hf Hf O O O Hf O O O O Hf O Hf O O O O O O O O O O O O O Hf O Hf Hf O Hf Hf O O O O Hf Hf O O O Hf O O Hf O Hf Hf Hf O O O Hf O O O O Hf O O O O Tc O Tc O O O Y O O Y O O", "tags": "11101010011010101100010010001110100001111110111101101010100001010011101011112111111121212122222122121222122212212221111121112221112222112212212111111111111111", "positions_angstrom": [[1.318, 3.045, 11.504], [6.62, 9.23, 10.605], [3.93, 3.071, 18.937], [6.634, 8.382, 7.585], [7.13, 6.247, 16.836], [3.826, 2.789, 8.9], [5.74, 1.368, 12.594], [9.465, 2.589, 8.353], [0.504, 2.255, 7.889], [10.308, 7.632, 18.1], [3.94, 8.079, 13.362], [0.215, 10.23, 7.846], [5.26, 9.712, 11.241], [9.564, 5.928, 6.166], [4.795, 4.157, 11.159], [0.152, 10.073, 6.211], [9.332, 6.488, 10.821], [7.159, 5.188, 11.449], [8.408, 1.641, 5.916], [4.251, 2.934, 7.36], [5.741, 6.997, 7.587], [3.198, 0.735, 13.241], [5.97, 5.375, 7.508], [7.142, 5.053, 6.444], [7.162, 7.886, 11.274], [5.689, 0.572, 6.178], [8.088, 7.968, 7.042], [10.138, 7.206, 8.476], [7.116, 1.693, 11.773], [5.201, 3.026, 19.965], [6.23, 4.244, 10.478], [8.391, 1.663, 7.551], [4.301, 7.098, 14.597], [6.766, 9.087, 9.027], [2.854, 0.858, 6.224], [1.548, 0.157, 5.552], [4.211, 0.313, 5.508], [1.378, 0.981, 10.05], [9.301, 10.055, 11.616], [8.763, 8.178, 15.404], [2.281, 6.199, 12.658], [1.801, 5.442, 19.788], [1.328, 7.16, 10.288], [4.683, 4.481, 7.061], [3.28, 8.559, 17.013], [3.271, 1.417, 14.701], [6.433, 9.078, 17.44], [9.57, 2.357, 9.966], [3.076, 2.492, 6.299], [7.97, 6.532, 11.682], [9.847, 9.036, 10.491], [6.43, 4.784, 8.944], [10.182, 0.836, 11.924], [9.149, 4.119, 7.956], [9.249, 8.021, 13.814], [2.651, 0.53, 7.834], [4.785, 0.846, 15.194], [9.586, 7.378, 6.942], [9.504, 0.503, 5.518], [8.792, 3.213, 5.517], [6.974, 1.133, 5.327], [4.056, 7.264, 10.742], [6.045, 9.573, 6.672], [7.039, 4.712, 16.478], [5.433, 1.809, 7.215], [8.686, 4.574, 6.462], [8.046, 2.198, 12.96], [0.341, 1.949, 10.939], [10.28, 7.508, 10.025], [1.196, 0.878, 8.468], [6.855, 2.688, 10.533], [10.424, 8.464, 6.045], [2.156, 1.017, 15.783], [3.499, 3.017, 14.595], [3.288, 7.293, 18.007], [10.542, 6.172, 19.622], [10.352, 1.637, 21.845], [1.672, 1.572, 17.64], [5.669, 5.537, 19.728], [0.418, 5.703, 15.808], [6.843, 9.155, 19.47], [8.228, 1.61, 18.276], [10.39, 9.226, 19.446], [0.266, 7.577, 16.048], [6.852, 5.416, 23.233], [2.476, 2.484, 19.355], [5.104, 9.368, 23.598], [4.44, 8.194, 15.884], [5.104, 8.0, 22.127], [8.726, 10.362, 18.931], [3.348, 4.165, 21.647], [6.852, 6.883, 21.839], [10.356, 4.165, 21.65], [10.352, 5.414, 23.236], [3.35, 1.636, 21.842], [4.831, 9.973, 13.186], [5.099, 4.118, 23.598], [1.605, 9.364, 23.599], [7.158, 1.364, 16.582], [10.351, 6.884, 21.843], [6.302, 0.606, 19.024], [1.604, 4.117, 23.61], [1.601, 1.307, 23.66], [8.602, 1.311, 23.659], [5.214, 8.004, 20.006], [8.598, 6.562, 23.657], [6.859, 4.163, 21.65], [5.103, 1.309, 23.652], [4.203, 2.217, 17.541], [5.103, 2.75, 22.126], [6.86, 9.413, 21.644], [5.37, 0.454, 17.245], [1.602, 7.999, 22.124], [1.601, 6.561, 23.657], [8.603, 8.001, 22.125], [10.269, 4.059, 16.596], [5.699, 4.069, 15.821], [9.987, 4.821, 18.302], [7.06, 3.872, 17.997], [0.996, 10.526, 18.603], [10.352, 10.661, 23.23], [3.554, 6.312, 19.599], [3.693, 9.957, 17.682], [1.347, 7.913, 20.088], [3.354, 6.885, 21.843], [6.854, 10.664, 23.229], [10.354, 9.413, 21.643], [8.15, 2.852, 19.963], [6.728, 7.999, 15.718], [8.575, 8.103, 20.051], [1.601, 2.752, 22.134], [8.604, 2.754, 22.132], [3.351, 10.66, 23.229], [8.607, 4.119, 23.608], [5.835, 6.651, 14.519], [8.295, 3.96, 15.764], [3.351, 5.413, 23.234], [6.856, 1.635, 21.839], [0.301, 7.84, 14.036], [5.104, 6.561, 23.66], [8.606, 9.367, 23.6], [3.563, 4.249, 16.124], [3.351, 9.412, 21.642], [1.889, 8.619, 16.25], [3.35, 5.935, 15.181], [8.924, 9.359, 12.992], [2.607, 7.464, 11.585], [8.276, 5.512, 19.893], [6.987, 4.422, 19.731], [8.413, 6.764, 13.228], [2.156, 9.07, 11.922], [10.07, 2.094, 17.481], [6.66, 2.281, 14.62], [7.718, 0.092, 11.095], [3.872, 4.608, 18.296], [3.396, 2.61, 10.945], [1.744, 3.524, 16.738], [6.361, 9.419, 14.323]]}, "run_times": ["melt and quench of 2 cells with the learned potential PET-MAD, 64 runs (158 atoms): 2,080 to 5,128 s each on 4 vCPUs (AMD EPYC, Intel Xeon).", "r²SCAN relaxation, 128 runs (158 atoms): 125 to 677 s each on 16 vCPUs (AMD EPYC, Intel Xeon).", "HSE06 single point, 3 runs (158 atoms): 720 to 1,061 s each on 16 vCPUs (AMD EPYC)."]}